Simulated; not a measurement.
{"formula": "PN4H8At", "space_group": "P4/nbm", "property": "relaxed structure and formation energy", "method": {"name": "r²SCAN+rVV10", "program": "our DFT code", "known_error": "On molecular and organic crystals with hydrogen in our tests, none with a Hubbard U, it put 14 formation energies 0.1 eV per atom below their measured enthalpies, and made volumes 5% too small, on average."}, "notes": ["A learned potential took the relaxation's first steps, and DFT finished it. No distortion of lower symmetry was looked for, except any that an order of spins or orbitals brings, so the crystal may be unstable against one.", "The values with spin–orbit coupling rest on a further run, with no atom moved. All the others leave it out. In our tests on six compounds, our DFT code and VASP differed by 0.01 eV per atom on average in the coupling's effect on the formation energy.", "The hull is built from a list of measured and predicted phases of these elements, in the same method. Most of those were relaxed by a learned potential and then loosely by DFT, which in a few left the potential's cell as it was.", "The formation energy leaves out zero-point energy, which matters with so much hydrogen, and in our tests those of compounds rich in N–H bonds lay 0.06 to 0.19 eV per atom below their measured enthalpies.", "Our list of phases has no other structure of this formula, so none was compared.", "Nearly all the compounds of At from which the hull is built are copies of like elements' compounds, so a missing competing phase is likelier than usual.", "Spin–orbit coupling, left out unless a result names it, is strong in At. In our r²SCAN tests it raised four astatides' formation energies by 0.2 eV per At atom, lowered KAtF₄'s by as much, and narrowed the astatides' gaps by up to 0.9 eV.", "Astatine has no stable isotope, so this crystal is radioactive.", "In a crystal of molecules, the gap in r²SCAN+rVV10 was typically 35 to 45% narrower than by G₀W₀ in our tests.", "With spin–orbit coupling a gap in r²SCAN+rVV10 is usually too narrow, so it needn't be nearer the real one than the gap without."], "structure": {"origin_choice": 2, "cell": {"a": 8.63, "c": 4.738}, "sites": [["P", "2c", 0.75, 0.25, 0], ["N", "8m", 0.1315, 0.8685, 0.1547], ["H", "16n", 0.0294, 0.6699, 0.7654], ["At", "2b", 0.25, 0.25, 0.5]], "relaxed_in": "r²SCAN+rVV10", "before_relaxation": {"source": "a guess, made by putting other elements into another crystal's structure, with its cell estimated from like compounds, by learned potentials and a fit to DFT's volumes", "space_group": "P4/nbm", "origin_choice": 2, "cell": {"a": 8.523, "c": 5.234}, "sites": [["P", "2c", 0.75, 0.25, 0], ["N", "8m", 0.1307, 0.8693, 0.1435], ["H", "16n", 0.0326, 0.674, 0.7738], ["At", "2b", 0.25, 0.25, 0.5]]}}, "values": {"formation_energy_eV_per_atom": -0.436, "energy_above_hull_meV_per_atom": 12, "band_gap_eV": 3.76, "gap_is_direct": true, "least_direct_gap_eV": 3.76, "density_g_per_cm3": 2.87, "volume_Å3_per_atom": 12.6, "magnetic_order": "none", "formation_energy_with_spin_orbit_eV_per_atom": -0.419, "band_gap_with_spin_orbit_eV": 3.25, "least_direct_gap_with_spin_orbit_eV": 3.25, "dimensions_of_bonding": 0, "is_polar": false, "nearest_neighbours_Å": {"N–H": 1.01, "P–N": 1.62, "H–At": 2.81}, "neighbours": {"P": "4 N at 1.62 Å", "N": "2 H at 1.01 Å (115° apart) and 1 P at 1.62 Å", "H": "1 N at 1.01 Å", "At": "8 H at 2.81 Å"}, "lowest_mixture_of_other_formulas": [{"formula": "P3N9H12", "space_group": "P2_1/c", "share_of_atoms": 0.571, "formation_energy_eV_per_atom": -0.457, "structure_is_from": "the Materials Project"}, {"formula": "NH4At", "space_group": "P4/nmm", "share_of_atoms": 0.429, "formation_energy_eV_per_atom": -0.435, "structure_is_by_analogy": true}], "energy_above_that_mixture_meV_per_atom": 12}, "notes_on_the_results": {"notes": ["The strongest bonds, judged by their lengths, form separate PN₄H₈ groups and single At atoms, and the shortest contact between those is H–At at 2.81 Å. Between atoms other than H it is N–N at 3.53 Å.", "The formation energy is relative to black P (measured enthalpies usually start from red P or else from white P, which lies higher), N₂ molecules, H₂ molecules and solid At₂ (a calculated form, as the solid has never been made).", "The relaxed crystal is itself among the listed phases, one built by analogy with a form of PN₄H₈I.", "No moments survive from a start with parallel spins.", "The band gap is direct, at Γ."]}, "run_times": {"relaxation_and_ground_state": ["The learned potential PET-MAD, first guess at the structure, which DFT may not use (28 atoms): 11 s on 4 vCPUs (Intel Xeon).", "Our DFT code, r²SCAN+rVV10 single point, 2 runs (28 atoms, 24 k-points): 17 s and 58 s (spin-polarised) on 4 vCPUs (Intel Xeon).", "Our DFT code, r²SCAN+rVV10 relaxation, unconverged (28 atoms, 24 k-points, 31 steps): 1.9 min on 16 vCPUs (Intel Xeon).", "Our DFT code, r²SCAN+rVV10 relaxation, 2 runs (28 atoms, 2 steps): 11 s (24 k-points) and 17 s (108 k-points) on 16 vCPUs (Intel Xeon).", "Our DFT code, r²SCAN+rVV10 single point with band energies (28 atoms, 24 k-points, bands at 36 k-points): 7 s on 16 vCPUs (Intel Xeon).", "Our DFT code, r²SCAN+rVV10 single point with band energies (28 atoms, 24 k-points, bands at 3 k-points): 19 s on 4 vCPUs (Intel Xeon).", "Our DFT code, r²SCAN+rVV10+SOC single point with band energies, 2 runs (28 atoms, 24 k-points): 21 s (bands at 9 k-points) and 4.7 min (with a search for the band edges over many further k-points) on 16 vCPUs.", "Together these used 2.1 vCPU-hours."]}}